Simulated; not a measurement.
{"formula": "K4BiNp3O12", "space_group": "C2/m", "property": "magnetic ground state among collinear orders", "method": {"name": "r²SCAN", "program": "dft", "known_error": "On compounds of Ce, Yb and the actinides in our tests, it told rightly whether a magnet has a net moment or is an antiferromagnet in 29 of 41, and gave moments to 30 of 43 that have no magnetic order."}, "notes": ["The moments are spins alone, and a site's is that within a sphere whose radius is about 0.4 of its atom's shortest bond.", "A label such as Np3 counts that element's sites, in the structure's order.", "The values with spin–orbit coupling rest on a further run, with no atom moved and the spins started along c. All the others leave it out. A small change in an actinide's spin doesn't show that the coupling matters little.", "A partly filled 5f shell has several states in r²SCAN, and a calculation can end in one that is up to 0.1 eV per atom above the lowest, with another gap and another ranking of the magnetic orders. An order of the 5f electrons can distort a crystal far more here than it really does: in our tests it strained a cubic one by 3.5%.", "The moments on neptunium are the spins alone, without the orbital moment, which opposes the spin and is usually as large or larger. The real moments on neptunium, and their order, may be quite different, or they may vanish.", "r²SCAN puts the filled 5f levels of neptunium too high and the empty ones too low, so the real gap may be much wider than r²SCAN's, as it was by 1.5 to 2 eV in our tests of three dioxides.", "The ground state's band edges weren't searched for again with spin–orbit coupling, so its gap with that may be too wide. The ground state's two gaps alone don't show whether spin–orbit coupling has inverted the bands.", "With spin–orbit coupling a gap in r²SCAN is usually too narrow, unless the bands are inverted, so it needn't be nearer the real one than the gap without."], "caution": "Some of these results are doubtful; see the notes after them.", "values": {"magnetic_order": "antiferromagnetic", "kind_of_order_is_decided_in_this_method": false, "net_moment_μB_per_formula_unit": 0.0, "site_moments_μB": {"Np3": [1.03, -1.03], "Np2": [1.65, -1.65], "Np1": [1.03, -1.03], "O4": [0.05, -0.05], "O2": [0.05, -0.05], "O5": [0.04, -0.04], "O3": [0.08, -0.08], "O1": [0.04, -0.04]}, "with_spin_orbit": {"sizes_of_spin_moments_μB": {"Np": {"from": 0.95, "to": 1.54}}}, "without_it_on_the_same_k_points": {"sizes_of_spin_moments_μB": {"Np": {"from": 1.03, "to": 1.65}}}, "list_of_orders": [{"order": "parallel spins", "energy_meV_per_magnetic_atom": 0}, {"order": "the ground state's order (spins opposed in 1/3 of the Np–Np pairs at 4.30 Å)", "energy_meV_per_magnetic_atom": 0.4}, {"order": "spins opposed in 2/3 of the Np–Np pairs at 4.30 Å", "energy_meV_per_magnetic_atom": 1.1}, {"order": "spins opposed in all of the Np–Np pairs at 4.30 Å", "energy_meV_per_magnetic_atom": 40}]}, "structure": {"cell": {"a": 12.136, "b": 8.611, "c": 8.581, "beta": 134.86}, "sites": [["K", "4e", 0.25, 0.25, 0], ["K", "4f", 0.25, 0.25, 0.5], ["Bi", "2a", 0, 0, 0], ["Np", "2b", 0, 0.5, 0], ["Np", "2c", 0, 0, 0.5], ["Np", "2d", 0, 0.5, 0.5], ["O", "4g", 0, 0.268, 0], ["O", "4h", 0, 0.2605, 0.5], ["O", "4i", 0.0106, 0, 0.74], ["O", "4i", 0.2588, 0, 0.7499], ["O", "4i", 0.2679, 0, 0.2771], ["O", "4i", 0.4907, 0, 0.2399]], "relaxed_in": "r²SCAN", "starting_structure": "a calculated one from the Alexandria database"}, "ground_state": {"method": "r²SCAN", "program": "dft", "energy_above_hull_meV_per_atom": 2}, "notes_on_the_results": {"notes": ["By their coarse meshes of k-points, the list's energies can be several meV off.", "The crystal's relaxation began in space group Im-3m with 20 atoms in the primitive cell, and didn't keep that symmetry.", "The magnetic order is undecided, since the lowest states are too close to rank with confidence. One of them has a net moment of 2.0 μB per formula unit, and the values are for another. Spins are opposed in all of the Np1–Np3 pairs at 4.29 Å and in none of the Np1–Np2 pairs at 4.30 Å. The spins form alternating (1 0 −1) layers, 4.3 Å apart. In the usual cubic axes of the undistorted crystal, they are (100) layers. The pairs that O bridges at over 140° are Np–O–Np at 4.30 Å (176 to 180°), 1/3 opposed.", "This is the lowest state found from 19 collinear starts. The list's distances and energies, per Np, are from rougher runs with fewer k-points, on one structure close to the final one. With the two compared states relaxed and with the full k-points, this state lies 57 meV per Np below parallel spins. The list leaves out further states, from +18.3 up.", "This order ends lower than in the list, after a relaxation that shifts atoms by up to 0.09 Å.", "The starting structure's symmetry leaves electrons in a partly filled degenerate level, so strains that split it were tried too, and led to this state. Parallel spins weren't found with it split alike, so the difference between the two isn't a coupling of spins alone.", "Spin–orbit coupling, which the search of orders leaves out, splits an f shell's levels by itself, so the real crystal may gain nothing by distorting."]}}